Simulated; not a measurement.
{"formula": "ScPtGa2", "space_group": "Cmcm", "property": "plasma frequency and Fermi velocity", "method": {"name": "r²SCAN", "program": "The DFT code and BoltzTraP2 26.3.1", "known_error": "In our tests on 28 metals, its plasma frequencies missed the measured ones by 13% in the median and were mostly too high, most of all in the magnets Fe and FeSn, at 1.7 and 2.6 times the measured."}, "notes": ["BoltzTraP2 interpolated the bands from 264 irreducible k-points. The sums over the Fermi surface are at 300 K, without spin–orbit coupling. The plasma frequency is Drude's, unscreened. All electrons are taken to have one mean free path λ, which isn't calculated. Correlations that make electrons heavier are left out."], "structure": {"cell": {"a": 4.227, "b": 9.757, "c": 6.54}, "sites": [["Sc", "4c", 0, 0.0839, 0.25], ["Pt", "4c", 0, 0.7972, 0.25], ["Ga", "8f", 0, 0.3714, 0.0489]], "relaxed_in": "r²SCAN", "starting_structure": "a calculated one from the Alexandria database"}, "values": {"plasma_frequency_eV": 4.25, "rms_fermi_velocity_1e5_m_per_s": 5.79, "resistivity_times_mean_free_path_1e-16_ohm_m2": 16.6, "lowest_plasma_frequency_eV": 3.66, "highest_plasma_frequency_eV": 4.99, "resistivity_times_mean_free_path_along_best_axis_1e-16_ohm_m2": 11.9, "resistivity_times_mean_free_path_along_worst_axis_1e-16_ohm_m2": 22.0}, "ground_state": {"method": "r²SCAN", "program": "dft", "energy_above_hull_meV_per_atom": 0, "magnetic_order": "none"}, "notes_on_the_results": {"notes": ["The plasma frequency is 4.99 eV along a, 3.98 along b and 3.66 along c, with a root mean square of 4.25. On their own k-mesh, these sums have 0.35 states per eV and atom at the Fermi level.", "The resistivity times λ is 11.9 × 10⁻¹⁶ Ω m² along a, 19.6 along b and 22.0 along c, with a harmonic mean of 16.6."]}, "run_times": {"this_property": ["r²SCAN single point with band energies (8 atoms, 320 k-points, bands at 108 k-points): 21 s on 4 vCPUs (AMD EPYC).", "r²SCAN single point with band energies, 2 runs (8 atoms, 320 k-points): 13 s (bands at 320 k-points) and 14 s (bands at 264 k-points) on 16 vCPUs (AMD EPYC).", "BoltzTraP2, band interpolation and Boltzmann transport, 2 runs (8 atoms, 6 bands): 9 s (108 irreducible k-points) and 11 s (264 irreducible k-points) on 4 vCPUs (AMD EPYC).", "Together these used 9.9 vCPU-minutes."]}}